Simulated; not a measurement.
{"property": "hyperfine couplings of a paramagnetic defect, as ESR and ENDOR would see them", "host": "α-quartz SiO₂", "formula": "SiO2", "defect": "Hf on a site of Si next to P on a site of Si", "symbol": "Hf_Si–P_Si", "charge": 0, "spin_S": "1/2", "method": "Every coupling is calculated by DFT, and not measured, in the plane-wave PAW program VASP 6.6.1 (a patched build), with the tensors as in Szász, Hornos, Marsman and Gali (Phys. Rev. B 88, 075202). Each is under its method's name: the screened hybrid HSE06; DD-PBE0, an unscreened hybrid with a share of 1/ε∞ = 0.417 of exact exchange (with ε∞ from r²SCAN in our DFT code); the meta-GGA r²SCAN; or the GGA PBEsol. With less exact exchange a trapped carrier tends to spread further. The cell has 144 sites, on r²SCAN's lattice from our DFT code, with the Γ point alone, a cutoff of 400 eV and the PAW files Hf_sv, O, P_GW and Si_GW. The starting structure and the spin came from an earlier search over sites, shapes and spins, in r²SCAN and HSE06 in our DFT code. HSE06 relaxed it at that spin, aiming at forces under 0.05 eV/Å. Each method was then made self-consistent at that one structure and spin, from HSE06's orbitals. The contact term includes VASP's perturbative term for the core's polarisation at O, which VASP finds with a GGA's potential in every method. It leaves out the frozen core's polarisation at Hf, P and Si. No quadrupole coupling is given for Hf, as the field gradient there depends too much on the PAW file or on spin–orbit coupling. The calculation is scalar-relativistic, with no spin–orbit coupling, and so has no g shift and no orbital term. It has no vibrations either. Nuclear spins, moments and abundances are from EasySpin's table, after Stone (IAEA INDC(NDS)-0658 and 0650).", "lab_check": "For nuclei other than transition-metal guests' own, the method passed its check against 73 measured couplings of 45 centres: HSE06's median error in a coupling's size was 7%, with 65 within 30%. DD-PBE0's was 7%, r²SCAN's 10% and PBEsol's 19%. HSE06's median error in 16 measured quadrupole couplings' sizes was 8%, and 58 of 71 centres had the point group of their source's model. Signs weren't checked, and many of the measured values were read from abstracts or from others' tables. Another 8 measured centres have no finished calculation.", "known_error": "In tests in HSE06 on a few centres, the largest coupling of the atom with the most spin changed by up to 7% in a cell twice as large (5 centres, in SiC, AlN, Si₃N₄ and HfO₂), by up to 3% with a higher cutoff and finer grids (9 centres), and by under 1% when relaxed further (10). In the first two of those tests, weaker couplings changed by up to 11% and 6%. All of those were at the Γ point. For five more centres in smaller cells of InGaZnO₄, In₂O₃ and ZnO, three of them at a mean-value point, the higher cutoff and finer grids changed none by over 4%. In narrower gaps the spin reaches further, and the errors are larger: for Se⁺ in Si, in PBEsol, 512 sites on a mesh changed the nearest Si's coupling by about 20%, and a weaker one by over a factor of two. Each PAW file was tested on a few small radicals or free ions, against all-electron X2C in PySCF in the same functional, with the coupling's operator by our own code. Each isotope below has VASP's error in a for the worst test with s-like spin, and for the worst with pure p or d spin, whose a comes from polarisation alone, where there was such a test. Those errors are percentages of the all-electron HSE06 value, and a positive one lies on the side away from zero. With p or d spin, much of r²SCAN's and PBEsol's difference from HSE06 in a is this error in the core's treatment, so b and the atoms' spins compare the functionals more fairly. The field gradients weren't tested in that way. Quadrupole couplings of B, Zn, Ga, Ge and In may be somewhat off. Searching 61 defects again, with three times the random moves, found a lower state at 7 of their 183 stable charges (4%).", "definitions": "Couplings are for H = S·A·I, with the state's whole spin S, and include the sign of the isotope's magnetic moment. The isotropic part a is the contact term. The axial part b is half of the dipolar principal value of largest size, so an axial tensor has a + 2b along its axis and a − b across it. At g = 2, 28.0 MHz splits a line by 1 mT. Vzz is the electric field gradient's principal value of largest size, and η is |Vxx − Vyy|/|Vzz|. In the methods other than HSE06, b and Vzz are from the principal values whose axes lie nearest to HSE06's. An atom's spin is the net spin, in electrons, of all the space that is nearer to it than to any other atom, so a vacancy's is shared among its neighbours. The parts by angular momentum are those within its PAW sphere, which misses much of a diffuse orbital and can take in some of a neighbour's. Places are in Å from the defect's middle. They and the axes are in the Cartesian frame of the primitive cell below. A small v is a vacancy.", "notes": ["In the search this charge was never the lowest, at any Fermi level in the gap, so it would be seen only out of equilibrium, as after light or irradiation."], "structure_in_HSE06": {"in_words": "One Hf lies 0.30 Å from a 4-fold site of Si, with 5 O at 1.91 to 2.82 Å. One P lies 0.44 Å from a 4-fold site of Si, with 4 O at 1.58 to 1.73 Å. Those two atoms are 3.17 Å apart.", "atoms_as_element_x_y_z_spin": ["Hf -1.30 0.25 -0.87 0.00", "P 1.30 -0.25 0.87 0.55", "O 0.61 0.43 -0.37 0.02", "O 1.17 0.85 2.02 0.04", "O 2.85 0.01 0.37 0.14", "O -0.11 -1.16 1.26 0.17", "O -2.63 -0.28 0.40 0.00", "O -1.45 -1.03 -2.28 0.00", "O -2.00 1.79 -1.78 0.00"]}, "spin_on_all_atoms_by_element": {"HSE06": {"Hf": 0.0, "O": 0.42, "P": 0.55, "Si": 0.03}, "DD-PBE0": {"Hf": 0.0, "O": 0.41, "P": 0.56, "Si": 0.02}, "r²SCAN": {"Hf": 0.0, "O": 0.42, "P": 0.55, "Si": 0.03}, "PBEsol": {"Hf": 0.0, "O": 0.44, "P": 0.52, "Si": 0.03}}, "isotopes": {"³¹P": {"I": "1/2", "γ/2π_MHz/T": 17.251, "natural_abundance_percent": 100.0, "tests_on_radicals": {"with s-like spin": {"all_electron_a_in_HSE06_MHz": 1159, "VASP's_error_percent": {"HSE06": 2, "r²SCAN": -4, "PBEsol": 3}}, "with pure p spin": {"all_electron_a_in_HSE06_MHz": 131, "VASP's_error_percent": {"HSE06": 14, "r²SCAN": -21, "PBEsol": 31}}, "VASP's_error_in_b_in_HSE06_percent": -1}}, "¹⁷⁷Hf": {"I": "7/2", "γ/2π_MHz/T": 1.728, "Q_barn": 3.37, "natural_abundance_percent": 18.6, "tests_on_radicals": {"with pure d spin": "none", "with s-like spin": {"all_electron_a_in_HSE06_MHz": 511, "VASP's_error_percent": {"HSE06": 10, "r²SCAN": 10, "PBEsol": 12}}, "VASP's_error_in_b_in_HSE06_percent": -7}}, "¹⁷O": {"I": "5/2", "γ/2π_MHz/T": -5.774, "Q_barn": -0.0256, "natural_abundance_percent": 0.038, "tests_on_radicals": {"with s-like spin": {"all_electron_a_in_HSE06_MHz": -275, "VASP's_error_percent": {"HSE06": 3, "r²SCAN": 15, "PBEsol": 6}}, "with pure p spin": {"all_electron_a_in_HSE06_MHz": -58.8, "VASP's_error_percent": {"HSE06": 5, "r²SCAN": 69, "PBEsol": 19}}, "VASP's_error_in_b_in_HSE06_percent": 2}}, "²⁹Si": {"I": "1/2", "γ/2π_MHz/T": -8.465, "natural_abundance_percent": 4.6832, "tests_on_radicals": {"with s-like spin": {"all_electron_a_in_HSE06_MHz": -416, "VASP's_error_percent": {"HSE06": 1, "r²SCAN": -5, "PBEsol": 2}}, "with pure p spin": {"all_electron_a_in_HSE06_MHz": -145, "VASP's_error_percent": {"HSE06": 3, "r²SCAN": -15, "PBEsol": 8}}, "VASP's_error_in_b_in_HSE06_percent": -1}}}, "about_the_shells": "No symmetry was imposed on the runs. The approximate point group has those of the crystal's operations that keep the nearby atoms within 0.07 Å (0.2 Å in a flexible network, if its bonds match), and the main spins and their couplings within 15%, in HSE06 or on a mesh if one was run. Spins and tensors are averaged over it, since the supercell and its k-point often have less symmetry than the defect. Where they split like nuclei by more than that, the group found is too low. A shell is the nuclei of one element that lie about as far from the defect's middle and whose principal values match within about 5% of the largest, by symmetry or by chance. Its values are their mean, and its place, neighbours and axis are those of one of them. Only the defect's own atoms, those with the most spin and the most strongly coupled are given, and none that lies nearly as close to the defect's image in the next cell. The values are for one frozen structure, whose spin can be gathered on fewer atoms than ESR finds. A real centre that hops or tunnels between like distortions shows their average, and one on another of the host's sites may differ.", "approximate_point_group": "C1", "shells": [{"nucleus": "³¹P", "count": 1, "role": "the defect's own and the one with the most spin in HSE06", "place_Å": "1.30 -0.25 0.87", "neighbours": "4 O at 1.58 to 1.73 Å", "spin_on_each_atom": {"HSE06": 0.549, "DD-PBE0": 0.561, "r²SCAN": 0.55, "PBEsol": 0.52}, "spin_in_its_sphere_in_HSE06": {"s": 0.154, "p": 0.19, "d": 0.04}, "isotropic_a_MHz": {"HSE06": 3441, "DD-PBE0": 3524, "r²SCAN": 3429, "PBEsol": 3284}, "axial_b_MHz": {"HSE06": 148, "DD-PBE0": 156, "r²SCAN": 145, "PBEsol": 131}, "principal_values_in_HSE06_MHz": [3736, 3310, 3275], "axis_of_b_in_HSE06": "-0.35 0.91 -0.22"}, {"nucleus": "¹⁷⁷Hf", "count": 1, "role": "the defect's own", "place_Å": "-1.30 0.25 -0.87", "from_the_nearest_atom_with_the_most_spin_Å": 3.17, "neighbours": "5 O at 1.91 to 2.82 Å", "spin_on_each_atom": {"HSE06": 0.002, "DD-PBE0": 0.001, "r²SCAN": 0.002, "PBEsol": 0.003}, "spin_in_its_sphere_in_HSE06": {"d": 0.001}, "isotropic_a_MHz": {"HSE06": 3.16, "DD-PBE0": 2.12, "r²SCAN": 3.98, "PBEsol": 6.32}, "axial_b_MHz": {"HSE06": 0.22, "DD-PBE0": 0.2, "r²SCAN": 0.22, "PBEsol": 0.28}, "principal_values_in_HSE06_MHz": [3.6, 3.14, 2.75]}, {"nucleus": "¹⁷O", "count": 1, "place_Å": "2.85 0.01 0.37", "from_the_nearest_atom_with_the_most_spin_Å": 1.65, "neighbours": "1 Si at 1.62 Å and 1 P at 1.65 Å", "spin_on_each_atom": {"HSE06": 0.141, "DD-PBE0": 0.141, "r²SCAN": 0.141, "PBEsol": 0.142}, "spin_in_its_sphere_in_HSE06": {"s": 0.02, "p": 0.099}, "isotropic_a_MHz": {"HSE06": -177, "DD-PBE0": -182, "r²SCAN": -184, "PBEsol": -171}, "core's_part_of_a_in_HSE06_MHz": 14.7, "axial_b_MHz": {"HSE06": -21.7, "DD-PBE0": -21.9, "r²SCAN": -22.0, "PBEsol": -21.0}, "principal_values_in_HSE06_MHz": [-220, -156, -155], "axis_of_b_in_HSE06": "0.65 0.72 -0.24", "quadrupole_coupling_eQVzz/h_MHz": {"HSE06": -6.47, "DD-PBE0": -6.59, "r²SCAN": -6.26, "PBEsol": -6.12}, "η_in_HSE06": 0.3}, {"nucleus": "¹⁷O", "count": 1, "place_Å": "-0.11 -1.16 1.26", "from_the_nearest_atom_with_the_most_spin_Å": 1.73, "neighbours": "1 Si at 1.63 Å, 1 P at 1.73 Å and 1 Hf at 2.82 Å", "spin_on_each_atom": {"HSE06": 0.174, "DD-PBE0": 0.174, "r²SCAN": 0.173, "PBEsol": 0.173}, "spin_in_its_sphere_in_HSE06": {"s": 0.018, "p": 0.128}, "isotropic_a_MHz": {"HSE06": -161, "DD-PBE0": -168, "r²SCAN": -168, "PBEsol": -152}, "core's_part_of_a_in_HSE06_MHz": 20.5, "axial_b_MHz": {"HSE06": -27.8, "DD-PBE0": -28.1, "r²SCAN": -28.0, "PBEsol": -26.5}, "principal_values_in_HSE06_MHz": [-216, -134, -132], "axis_of_b_in_HSE06": "1.00 -0.02 -0.07", "quadrupole_coupling_eQVzz/h_MHz": {"HSE06": -6.0, "DD-PBE0": -6.12, "r²SCAN": -5.8, "PBEsol": -5.66}, "η_in_HSE06": 0.54}, {"nucleus": "¹⁷O", "count": 1, "place_Å": "1.17 0.85 2.02", "from_the_nearest_atom_with_the_most_spin_Å": 1.6, "neighbours": "1 P at 1.60 Å and 1 Si at 1.64 Å", "spin_on_each_atom": {"HSE06": 0.036, "DD-PBE0": 0.035, "r²SCAN": 0.035, "PBEsol": 0.039}, "spin_in_its_sphere_in_HSE06": {"s": 0.005, "p": 0.023}, "isotropic_a_MHz": {"HSE06": -43.2, "DD-PBE0": -41.1, "r²SCAN": -46.7, "PBEsol": -48.1}, "core's_part_of_a_in_HSE06_MHz": 3.45, "axial_b_MHz": {"HSE06": -5.63, "DD-PBE0": -5.6, "r²SCAN": -5.51, "PBEsol": -5.62}, "principal_values_in_HSE06_MHz": [-54.5, -37.7, -37.5], "axis_of_b_in_HSE06": "-0.42 0.89 0.17", "quadrupole_coupling_eQVzz/h_MHz": {"HSE06": -7.44, "DD-PBE0": -7.58, "r²SCAN": -7.25, "PBEsol": -7.07}, "η_in_HSE06": 0.13}, {"nucleus": "²⁹Si", "count": 1, "place_Å": "3.61 0.29 -1.04", "from_the_nearest_atom_with_the_most_spin_Å": 3.04, "neighbours": "4 O at 1.61 to 1.62 Å", "spin_on_each_atom": {"HSE06": 0.013, "DD-PBE0": 0.012, "r²SCAN": 0.013, "PBEsol": 0.015}, "spin_in_its_sphere_in_HSE06": {"s": 0.004, "p": 0.006, "d": 0.004}, "isotropic_a_MHz": {"HSE06": -34.7, "DD-PBE0": -31.5, "r²SCAN": -36.3, "PBEsol": -40.3}, "axial_b_MHz": {"HSE06": -3.19, "DD-PBE0": -3.13, "r²SCAN": -3.21, "PBEsol": -3.2}, "principal_values_in_HSE06_MHz": [-41.1, -31.6, -31.4], "axis_of_b_in_HSE06": "-0.36 0.19 0.91"}, {"nucleus": "¹⁷O", "count": 1, "place_Å": "0.61 0.43 -0.37", "from_the_nearest_atom_with_the_most_spin_Å": 1.58, "neighbours": "1 P at 1.58 Å and 1 Hf at 1.98 Å", "spin_on_each_atom": {"HSE06": 0.018, "DD-PBE0": 0.017, "r²SCAN": 0.017, "PBEsol": 0.021}, "spin_in_its_sphere_in_HSE06": {"s": 0.001, "p": 0.012}, "isotropic_a_MHz": {"HSE06": -11.4, "DD-PBE0": -10.2, "r²SCAN": -13.1, "PBEsol": -14.1}, "core's_part_of_a_in_HSE06_MHz": 1.93, "axial_b_MHz": {"HSE06": -3.28, "DD-PBE0": -3.19, "r²SCAN": -3.11, "PBEsol": -3.37}, "principal_values_in_HSE06_MHz": [-18.0, -8.27, -7.96], "axis_of_b_in_HSE06": "-0.33 0.88 -0.34", "quadrupole_coupling_eQVzz/h_MHz": {"HSE06": -5.55, "DD-PBE0": -5.71, "r²SCAN": -5.4, "PBEsol": -5.16}, "η_in_HSE06": 0.3}, {"nucleus": "²⁹Si", "count": 1, "place_Å": "-0.70 -2.02 2.52", "from_the_nearest_atom_with_the_most_spin_Å": 3.14, "neighbours": "4 O at 1.60 to 1.63 Å", "spin_on_each_atom": {"HSE06": 0.009, "DD-PBE0": 0.008, "r²SCAN": 0.009, "PBEsol": 0.011}, "spin_in_its_sphere_in_HSE06": {"s": 0.001, "p": 0.003, "d": 0.003}, "isotropic_a_MHz": {"HSE06": -7.11, "DD-PBE0": -5.18, "r²SCAN": -6.95, "PBEsol": -10.2}, "axial_b_MHz": {"HSE06": -1.9, "DD-PBE0": -1.83, "r²SCAN": -1.9, "PBEsol": -1.99}, "principal_values_in_HSE06_MHz": [-10.9, -5.61, -4.81], "axis_of_b_in_HSE06": "0.28 -0.58 0.77"}], "agreement_between_methods": {"about": "Each is against HSE06. The overlap is 1 − Σ|s − s′|/Σ(|s| + |s′|) over all atoms, and is 1 where their spins are the same. The counts and the mean are over the shells above that have a principal value of 5 MHz or more in HSE06, and the mean is of the changes' sizes, in the principal value whose axis lies nearest to that of HSE06's largest.", "DD-PBE0": {"overlap_of_the_atoms'_spins": 0.99, "shells_with_the_same_sign_of_a": "7 of 7", "same_strongest_shell": true, "mean_change_in_the_largest_principal_value_percent": 7}, "r²SCAN": {"overlap_of_the_atoms'_spins": 0.99, "shells_with_the_same_sign_of_a": "7 of 7", "same_strongest_shell": true, "mean_change_in_the_largest_principal_value_percent": 4}, "PBEsol": {"overlap_of_the_atoms'_spins": 0.97, "shells_with_the_same_sign_of_a": "7 of 7", "same_strongest_shell": true, "mean_change_in_the_largest_principal_value_percent": 12}}, "host_crystal": {"space_group": "P3_221", "primitive_cell_Å": ["4.9192 0.0000 0.0000", "-2.4596 4.2602 0.0000", "0.0000 0.0000 5.4160"], "supercell_matrix": [[-2, 1, 0], [-2, -3, 0], [2, 1, 2]], "nearest_image_Å": 13}, "run_times": ["a rough start in PBEsol or PBEsol+U, an HSE06 relaxation, and the couplings in HSE06 and then in the three other methods, in VASP (144 atoms): 5,751 s on 16 vCPUs (Intel Xeon)."]}